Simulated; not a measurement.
{"film": "amorphous In–Ga oxide (In:Ga = 2:1)", "defect": "one added H", "method": "Plane-wave PAW DFT in VASP 6.6.1, with the potentials In_d, Ga_d_GW, Zn, O and H, at 450 eV, in a periodic amorphous cell of about 72 metal atoms, made self-consistent at the one k-point (¼, ¼, ¼). Each run begins with a rough one in PBEsol, which in a charged cell gives a BRMIX warning, as it starts from neutral atoms. Every run is a single point at a structure that r²SCAN relaxed in our DFT code, in a cell that a learned potential had quenched. A defect's structure is a minimum from a search about one site. It needn't be the lowest there, nor its charge the stable one. The cell has one defect for about 100 O, and a uniform background cancels any charge. Its O are matched to the perfect film's by the least movement, which also names any vacant site, and a distance from the defect is from the nearest of that site and its H. r²SCAN and LAK are meta-GGAs, and HSE06 is a screened hybrid. A quadrupole coupling, as NMR sees it, is C_Q = eQV_zz/h, where V_zz is the largest principal value in size of the electric field gradient at the nucleus, with the atoms at rest and no spin. η is that tensor's asymmetry, from 0 to 1, and near 1 the sign of C_Q means little. Q is 2.85783 for ²H, −25.58 for ¹⁷O, 772 for ¹¹⁵In, 107 for ⁷¹Ga and 122 for ⁶⁷Zn, in mb (Pyykkö, Mol. Phys. 116, 1328, 2018), the last good to 8%. The cores are frozen, so their polarisation is left out. The atoms described are any H, any hydroxyl's O, the nearest metal to any H on metal and, where electrons are trapped, the nearby metal or pair of metals whose spheres gain most s electrons in r²SCAN. Beside an H, those must also match the metals that hold the electrons in our DFT code. If that leaves no O or no metal, the most changed one is added, which is that within 4 Å whose 1s level the defect moves most, up or down. In, Ga and Zn count as bonded to O within 2.65, 2.35 and 2.5 Å, and to H within 2.45, 2.2 and 2.25, and H to O within 1.3.", "film's_making": "The film is modelled by 8 cubic, periodic and stoichiometric cells of 180 atoms, with no surface and no hydrogen of their own. A learned potential cooled each from a melt, at 10 K/ps from 1,900 to 700 K, at no pressure. r²SCAN relaxed the cells to zero pressure, though a cube keeps a shear stress of about 1 GPa, and aged them: it put a vacancy (neutral, and +2) or a proton at each O, or a hydride beside each metal atom, relaxed, undid that and relaxed again, and kept any form that was over 0.04 eV lower with no O–O or metal–metal bond. A wider search can still find lower ones. A sputtered or ALD film isn't made so, and its structure may differ.", "known_errors": "Against PySCF's r²SCAN with all electrons in 11 small molecules, the gradients at In, Ga and Zn were on average 10 to 12% too small with the usual potentials, and 2 to 4% with semicore ones, which free the next s and p shells. With either they were about 4% too small at O, and 3% too large at H. In four cells of amorphous InGaZnO₄, semicore potentials raised In's by 10%, Ga's by 9% and Zn's by 4%. No value here is corrected for that. In five defects' cells with the usual potentials, a cutoff of 600 eV or four k-points moved an element's in r²SCAN by under 1% on average. No larger cell was tried, and no second code has repeated a film.", "lab_check": "Against seven measured couplings of Zn, Ga and O in crystalline oxides and hydroxides, r²SCAN's median miss was 20%, which misses our bar of 15%, LAK's 20% and HSE06's 18%. r²SCAN's were 20 to 26% too small at three Ga, 43% at the one Zn, and up to 17% too large at three O. With semicore potentials, which we tried afterwards, its median miss was 18%. We found none at In or H, or in a film.", "series": "Quadrupole couplings: added H atoms in amorphous In–Ga oxide (In:Ga = 2:1)", "cell": {"name": "cell 6, site 78", "atoms_with_no_defect": "In48 Ga24 O108", "side_Å": 13.28, "film's_density_g/cm³": 6.44}, "charge": "−1", "hydrogen_is": "a hydroxyl", "atoms_within_4_Å_of_the_defect_or_described_below,_by_their_numbers_in_this_cell,_xyz_in_Å": "H 180: 0.00 0.00 0.00; O 78: -0.29 -0.18 -0.92; O 116: -0.21 0.15 1.72; O 113: 2.29 0.33 0.03; In 13: -1.83 -1.48 0.16; Ga 49: 1.57 0.69 1.70; In 9: -1.74 1.36 -1.43; In 15: 1.51 1.02 -1.91; O 101: -2.85 0.43 0.26; O 109: -0.99 2.82 0.05; O 76: 1.65 -1.63 1.98; In 5: -1.69 1.73 1.87; Ga 52: -0.04 -1.50 2.86; O 134: -0.89 -2.96 -0.95; In 24: 1.03 -2.47 -1.98; Ga 57: 1.86 -2.82 0.50; O 154: -0.36 1.78 -2.94; O 173: -1.70 -2.12 2.20; O 131: 1.77 -0.75 -2.96; O 82: 1.93 2.54 1.71; O 98: 1.93 3.01 -1.24", "about_this_form": ["Its H is bonded as at charge +1, and metals nearby trap the two further electrons. Except in Ga-rich films with no In, such forms nearly always lie over their site's form at +1 in HSE06, even with the Fermi level at the conduction edge.", "The film doesn't go back once this defect is undone, so its changes include a lasting rearrangement."], "nuclei": [{"nucleus": "²H of atom 180", "is": "a hydroxyl's H", "neighbours_(and_how_many_O_each_metal_has)": "nearest O at 0.985 and 1.74 Å; its O has In at 2.17 Å (6 O), In at 2.29 Å (5 O), In at 2.38 Å (6 O)", "C_Q_MHz": {"r²SCAN": 0.231, "LAK": 0.229, "HSE06": 0.232}, "η": {"r²SCAN": 0.07, "LAK": 0.07, "HSE06": 0.07}}, {"nucleus": "¹⁷O of atom 78", "is": "a hydroxyl's O", "neighbours_(and_how_many_O_each_metal_has)": "In at 2.17 Å (6 O), In at 2.29 Å (5 O), In at 2.38 Å (6 O); H at 0.985 Å", "from_the_defect_Å": 0.98, "in_the_perfect_film": "In at 2.16 Å (6 O), In at 2.17 Å (6 O), In at 2.25 Å (5 O), In at 2.30 Å (6 O)", "moved_from_there_Å": 0.48, "in_the_perfect_film_in_r²SCAN": {"C_Q_MHz": 4.32, "η": 0.2}, "C_Q_MHz": {"r²SCAN": -4.35, "LAK": -4.78, "HSE06": -4.28}, "η": {"r²SCAN": 0.61, "LAK": 0.53, "HSE06": 0.65}}, {"nucleus": "⁷¹Ga of atom 57", "is": "a metal with a share of the trapped electrons", "neighbours": "O at 1.88, 1.91 and 1.92 Å; nearest metal In at 2.65 Å", "from_the_defect_Å": 3.42, "in_the_perfect_film": "O at 1.84, 1.89, 1.91, 1.98 and 2.08 Å; nearest metal Ga at 2.73 Å", "moved_from_there_Å": 0.34, "s_electrons_gained_in_r²SCAN": 0.15, "in_the_perfect_film_in_r²SCAN": {"C_Q_MHz": 10.2, "η": 0.77}, "C_Q_MHz": {"r²SCAN": -17.0, "LAK": -19.4, "HSE06": -18.2}, "η": {"r²SCAN": 0.15, "LAK": 0.13, "HSE06": 0.13}}, {"nucleus": "¹¹⁵In of atom 24", "is": "a metal with a share of the trapped electrons", "neighbours": "O at 2.11, 2.12, 2.24 and 2.39 Å; nearest metal Ga at 2.65 Å", "from_the_defect_Å": 3.33, "in_the_perfect_film": "O at 2.06, 2.08, 2.16, 2.16 and 2.25 Å; nearest metal Ga at 3.15 Å", "moved_from_there_Å": 0.48, "s_electrons_gained_in_r²SCAN": 0.11, "in_the_perfect_film_in_r²SCAN": {"C_Q_MHz": 174, "η": 0.84}, "C_Q_MHz": {"r²SCAN": 332, "LAK": -338, "HSE06": -350}, "η": {"r²SCAN": 0.96, "LAK": 1.0, "HSE06": 1.0}}], "other_atoms_within_4_Å": {"columns": "the atom (and its neighbours), its distance from the defect in Å, C_Q in MHz in the perfect film in r²SCAN, the same here in r²SCAN, LAK and HSE06, and η here in r²SCAN", "rows": ["O 116 (InGa2, was In2Ga2) 1.74 3.50 3.22 3.06 3.36 0.36", "O 113 (InGa2) 2.32 5.54 5.89 5.65 6.05 0.26", "In 13 (5 O, was 6 O) 2.36 123 152 150 161 0.93", "Ga 49 (5 O, was 4 O) 2.42 22.0 18.4 18.5 18.9 0.27", "In 9 (6 O) 2.63 -95 -52 -53 -53 0.78", "In 15 (6 O) 2.64 -237 265 264 279 0.82", "O 101 (In4) 2.89 -3.12 2.87 2.73 2.97 0.95", "O 109 (In3Ga) 2.99 -2.36 -2.01 -1.88 -2.14 0.40", "O 76 (InGa3, was InGa2) 3.05 4.70 4.08 3.91 4.17 0.42", "In 5 (6 O) 3.06 -94 135 135 142 0.72", "Ga 52 (5 O) 3.23 9.8 6.7 6.8 7.0 0.29", "O 134 (In4, was In3Ga) 3.23 0.66 -2.74 2.55 -2.92 0.97", "O 154 (In4) 3.46 3.04 3.11 2.85 3.30 0.46", "O 173 (In3Ga) 3.50 1.63 1.85 1.71 1.98 0.12", "O 131 (In2Ga) 3.53 5.19 5.66 5.14 5.92 0.40", "O 82 (In2Ga2) 3.62 3.41 3.22 3.02 3.32 0.83", "O 98 (In4) 3.78 1.87 2.12 1.89 2.32 0.76"]}, "run_times": ["r²SCAN ground state, with core levels and field gradients, in VASP, 2 runs (180 to 181 atoms): 526 to 545 s each on 16 vCPUs (Intel Xeon).", "LAK ground state, with core levels and field gradients, in VASP (181 atoms): 996 s on 16 vCPUs (AMD EPYC).", "HSE06 ground state, with core levels and field gradients, in VASP (181 atoms): 3,424 s on 16 vCPUs (AMD EPYC)."]}